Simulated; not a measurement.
{"fragment": "H", "formula": "H", "covered_by": "iPr-amd*, 2 in the cell, or 1.3 a nm²", "abbreviations": {"iPr-amd": "N,N'-diisopropylacetamidinate, C8H17N2"}, "face": "CoSi₂(111)", "about": "Part of a network of reactions for the thermal atomic layer deposition of CoSi2 on itself. The slab was cut from the crystal at rev-vdW-DF2's lattice (a = 5.349 Å), and is 10.7 Å thick, with its lowest 50% of atoms held and Si outermost. In rev-vdW-DF2 it had the lowest surface energy of 18 endings of 9 low-index faces that aren't polar, each in its smallest cell, at chemical potentials midway between those of the film's equilibria with its two neighbouring solids. In rev-vdW-DF2's tests of this slab with Cl, CO and an adatom, a finer k-mesh than the energies' moved an energy of adsorption by up to 0.02 eV (1.6%), a wider cell (where the site was the same) by 0.01 eV (1.2%), and more held layers by 0.09 eV (7.5%), where the percentages are of those energies' mean size.", "method": "Plane-wave PAW DFT in our DFT code. rev-vdW-DF2 made the structures and vibrations, from starts that learned potentials proposed, and r²SCAN+rVV10, optB88-vdW and RPBE are single points on those structures. optB88-vdW is close kin to rev-vdW-DF2, so their agreement shows little. RPBE has no dispersion, so it binds large fragments too weakly, to the slab and to each other. A star marks what is adsorbed. Energies are electronic, with no zero-point energy unless they say so. PET-MAD ran with D3 dispersion. The slab is Co48Si96, with its lowest 72 atoms held, in a cell of 1.49 nm² by 27.5 Å, with a dipole correction. Its k-mesh is 2×2 shifted for structures and 3×3 shifted for energies, which are extrapolated from a Gaussian smearing of 0.2 eV. Each energy had a search for lower electronic states. rev-vdW-DF2's also tested for a magnet, and the other methods have spin only where it found one. In a bond or a structure the slab's atoms are marked (s) and the layer's (l), and z is from the slab's highest atom under the layer alone. Atoms count as bonded within 1.22 times the sum of their covalent radii plus 0.1 Å, and hollows of different stacking aren't told apart. Wavenumbers are with the slab held still, so by the reduced mass the stretch of a bond to one of its atoms is too low, by up to about half where that atom is much the lighter. The layer is held still too, so the stretch of a heavy atom's bond to one of its light atoms can be several times too low. The layer's copies are spectators, and whatever the equation names is added to them. Every structure has that same count, which stay whole on the slab but are arranged anew, and its energy is taken against the layer alone, as its own search arranged it, which needn't be the lowest way. What is added can squeeze the spectators into the rest of a small cell, which can cost more than on a wide face at this coverage. Only a metal atom that is added, bare or in a complex, may bond to spectators, and not if one of its ligands is their like. Any other bond to one counts as another species, and so as another step. Whether such a layer would form, or last at a process's temperature, isn't tested here.", "the_layer_alone_in_rev-vdW-DF2": {"copies_by_their_bonds": {"N to 1 Co; N to 1 Si": 2}}, "known_errors": ["Against 9 binding energies of H, O and small molecules on Ru, Rh and Ir, derived from measurements, the mean absolute error was 0.33 eV (29% of the mean size) in rev-vdW-DF2, 0.49 (43%) in r²SCAN+rVV10, 0.33 (29%) in optB88-vdW and 0.29 (25%) in RPBE. In rev-vdW-DF2, all of them were too strong. RPBE's error is mostly that of NH₃ and two alkanes, which it binds too weakly or not at all. In rev-vdW-DF2, 7 differences between them of over 0.2 eV (0.61 on average) were 25% off, and 100% had the right sign. So rev-vdW-DF2 missed our pass mark (0.2 eV and 25%, with differences under 50% off and 85% right in sign). Trends between faces are barely tested. No measured case had a halogen, a precursor or a large ligand, or was on Mo or a compound.", "That check is of clean faces. Among spectators only two values were checked, water's binding among O on Ru and CO's barrier to burning among O on Rh (with 0.44 of a layer, against the measured 0.5), and the mean absolute error was 0.18 eV (20% of the mean size) in rev-vdW-DF2, 0.33 (37%) in r²SCAN+rVV10, 0.18 (21%) in optB88-vdW and 0.27 (30%) in RPBE. These are too few for a pass.", "A lower arrangement may exist. A fragment that is no step's reactant has seldom had such a start.", "Of 161 random states and tops on covered faces, a search twice as long from another seed found one lower by over 0.1 eV for 29 (18%), by 1.12 eV at most, and only a higher one for 25. It found one for 1 of the 2 that had none.", "In 14 random cases with no spin in the narrower cells, VASP's r²SCAN+rVV10 gave the saddles' heights over their two ends within 0.008 eV of this program's on average (1.0% of their mean size), and 0.04 eV at worst."], "search": "The learned potential PET-MAD relaxed 68 starts, and then 48 changes to the lowest. Some were set aside, as a spectator broke up (6 starts). Another learned potential relaxed the lowest again. DFT relaxed 4 of the proposed structures.", "reaction": "0.5 H2(g) → H*", "its_energy_eV": {"covered": {"rev-vdW-DF2": -0.35, "r²SCAN+rVV10": -0.5, "optB88-vdW": -0.31, "RPBE": -0.24, "range": "0.26 eV, 74% of their mean size (0.19 eV without RPBE)", "signs": "agree"}, "clean": {"rev-vdW-DF2": -0.35, "r²SCAN+rVV10": -0.5, "optB88-vdW": -0.31, "RPBE": -0.27}}, "rise_from_the_clean_face_eV": {"rev-vdW-DF2": 0.0, "r²SCAN+rVV10": 0.0, "optB88-vdW": 0.0, "RPBE": 0.03, "range": "0.03 eV, of values near zero (0.00 eV without RPBE)", "signs": "too near zero to tell"}, "in_rev-vdW-DF2": {"bonded": "H to 1 Co and 1 Si", "bonded_on_the_clean_face": "H to 1 Co and 1 Si", "bonds_to_the_slab_Å": {"H1–Co(s)": [1.6], "H1–Si(s)": [1.74]}, "bader_charge_e": -0.41, "work_function_eV": {"the_layer_alone": 3.42, "with_it": 3.4}, "wavenumbers_cm-1": "507 862 1535", "to_the_nearest_spectators_Å": ["H1–H(l) 2.26", "H1–H(l) 3.31"], "structure_Å": "H1 0.00 0.00 0.74; Co(s) -0.37 -0.61 -0.69; Si(s) 0.75 1.32 -0.11; H(l) -0.10 -0.69 2.90; H(l) -0.33 2.73 2.59"}, "notes": ["Some of the clean face's values are from a cell of another width."], "run_times": ["a search for a fragment's layers with the learned potential PET-MAD (279 atoms): 5,493 s on 16 vCPUs (AMD EPYC).", "anneals by molecular dynamics, and relaxations with a learned potential, and not DFT (198 atoms): 154 s on one shared H100.", "relaxations with a learned potential, and not DFT, 2 runs (198 to 199 atoms): 2 s each on one shared H100.", "rev-vdW-DF2 relaxation of a slab in our DFT code, 8 runs (198 to 199 atoms): 203 to 635 s each on 16 vCPUs (AMD EPYC, Intel Xeon).", "rev-vdW-DF2 single point on a slab in our DFT code, with a search for lower electronic states, 4 runs (198 to 199 atoms): 65 to 1,422 s each on 16 vCPUs (AMD EPYC, Intel Xeon).", "a search for a fragment's poses with the learned potential PET-MAD (145 atoms): 85 s on 16 vCPUs (AMD EPYC).", "a search for a fragment's poses among spectators with the learned potential PET-MAD (199 atoms): 765 s on 16 vCPUs (Intel Xeon).", "r²SCAN+rVV10 single point on a slab in our DFT code, with a search for lower electronic states, 2 runs (198 to 199 atoms): 283 to 296 s each on 16 vCPUs (AMD EPYC).", "optB88-vdW single point on a slab in our DFT code, with a search for lower electronic states, 2 runs (198 to 199 atoms): 123 to 263 s each on 16 vCPUs (AMD EPYC, Intel Xeon).", "RPBE single point on a slab in our DFT code, with a search for lower electronic states, 2 runs (198 to 199 atoms): 67 to 277 s each on 16 vCPUs (AMD EPYC, Intel Xeon).", "rev-vdW-DF2 force constants of an adsorbate by finite differences in our DFT code (199 atoms): 546 s on 16 vCPUs (Intel Xeon)."]}